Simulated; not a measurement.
{"formula": "Ca2NiSi3", "space_group": "Fmmm", "property": "optical response and colour of a metal", "method": {"name": "r²SCAN", "program": "dft", "known_error": "In our tests on 21 metals, its reflectance near 633 nm missed the measured one by 4 percentage points in the median, but by 19 to 28 in copper, TiN and AuAl₂, and in an earlier test by 38 in VN."}, "notes": ["The spectrum is that of independent particles, without local fields or spin–orbit coupling. The free electrons' damping isn't calculated, but taken as 0.1 eV. The transitions between bands are smeared by 0.1 eV, and their lifetimes, which would smooth peaks and dips, are left out.", "A reflectance is a flat surface's at normal incidence, and the colour is that of its mirror reflection in daylight. They and ε are means over polarisations. The film is free-standing and has that mean ε, and the sunlight is AM1.5G. The sphere is far smaller than the wavelength, and a value for a range is a mean over photon energy. The dip is the lowest clear local minimum from 390 to 750 nm, and its place is only rough.", "The lowest plasmon is taken as the first energy at which ε₁ rises through zero with an ε₂ under 2, or under 5 if that zero is sharp. The strongest peak of energy loss can lie far higher. Over 8 eV ε₁ often grazes zero, so the plasmon can be many eV wide, and another zero could have counted. Its energy hasn't been tested against measurement."], "values": {"unscreened_plasma_energy_of_free_electrons_eV": 3.34, "least_unscreened_plasma_energy_over_polarisations_eV": 2.14, "polarisation_of_plasmon_and_onset": "along c", "lowest_plasmon_eV": 14.14, "interband_onset_eV": null, "reflectance_percent": {"450 nm": 35, "550 nm": 42, "633 nm": 43, "650 nm": 43}, "permittivity_at_633_nm": {"ε1": 3.3, "ε2": 12}, "dip_in_reflectance": {"wavelength_nm": 460, "reflectance_percent": 35}, "interband_ε2": {"0.5 eV": 45, "0.75 eV": 27, "1 eV": 12, "1.25 eV": 8.9, "1.5 eV": 11, "2 eV": 12, "3 eV": 11, "5 eV": 8.2}, "colour_CIELAB": {"L*": 71, "a*": -1, "b*": 6, "C*": 7}, "sunlight_absorbed_by_an_opaque_piece_percent": 55, "daylight_through_a_10_nm_film_percent": 38, "width_of_hyperbolic_range_eV": 0.0, "absorption_of_a_small_sphere_in_water_um2_per_um3": {"400 to 700 nm": 15, "700 to 1350 nm": 7.3}, "mean_interband_ε2_from_800_to_2500_nm": 19}, "structure": {"cell": {"a": 7.957, "b": 8.69, "c": 13.783}, "sites": [["Ca", "8f", 0.25, 0.25, 0.25], ["Ca", "8h", 0, 0.2498, 0], ["Ni", "8i", 0, 0, 0.1669], ["Si", "8i", 0, 0, 0.3282], ["Si", "16n", 0.2418, 0, 0.0861]], "relaxed_in": "r²SCAN", "starting_structure": "a calculated one from the Alexandria database"}, "ground_state": {"method": "r²SCAN", "program": "dft", "energy_above_hull_meV_per_atom": 8, "magnetic_order": "none"}, "notes_on_the_results": {"notes": ["The free electrons' plasma energy is 3.34 eV (3.6 along a, 2.1 along b and 4.0 along c). The plasmon is given for light polarised along c, where the crystal conducts best. That polarisation's ε₁ first rises through zero at 1.34 eV, but with an ε₂ of 11 that is too damped to count as a plasmon. The lowest zero that is sharp, or has little loss, is the plasmon at 14.14 eV.", "Up to 8 eV, the mean ε₂ of the transitions between bands has local peaks of 13 at 1.8 eV and 13 at 3.4 eV. For light polarised along c, the ε₂ of the transitions between bands is already over 1 at 0.3 eV, the lowest energy that is looked at, so no onset is given. A clear window, in which it stays under 1 just above the plasmon, is looked for only where the plasmon lies under 5 eV.", "At 633 nm, by axis, ε is 1.5 + 14i along a, 9.1 + 6.0i along b and −0.59 + 17i along c. Depending on the polarisation, it reflects 46% along a, 31% along b and 52% along c, a contrast of 21 points.", "Between 0.5 and 5 eV, a small sphere of it in water absorbs with its most prominent peak at 1.31 eV, where its cross-section for each volume is 9.5 μm² per μm³ and ε is −1.3 + 11i for the polarisation that absorbs most. By 5 eV that cross-section has risen further, to 53. The sphere's plasmon needs ε₁ near −3.5 and a small ε₂.", "From 3.41 eV to 6.20 eV, ε₁ is negative for one polarisation and positive for another, and that is the widest of several such stretches. But to count as hyperbolic it has to be larger in size than ε₂ in both, and no such range is 0.05 eV wide. Within that stretch it comes nearest at 4.16 eV, where ε is −3.2 + 8.4i along a, 4.6 + 6.6i along b and −3.0 + 8.8i along c."]}, "run_times": {"this_property": ["r²SCAN single point with independent-particle optics (12 atoms, 256 k-points, 99 empty bands): 28 min on 4 vCPUs (AMD EPYC)."]}}